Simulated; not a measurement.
{"formula": "BaAgCuCl5", "space_group": "C2/c", "property": "plasma frequency and Fermi velocity", "method": {"name": "r²SCAN+U+rVV10 (U = 3 eV on Cu)", "program": "The DFT code and BoltzTraP2 26.3.1", "known_error": "In our tests on 28 metals, its plasma frequencies missed the measured ones by 13% in the median and were mostly too high, most of all in the magnets Fe and FeSn, at 1.7 and 2.6 times the measured."}, "notes": ["BoltzTraP2 interpolated the bands from 1208 irreducible k-points. The sums over the Fermi surface are at 300 K, without spin–orbit coupling. The plasma frequency is Drude's, unscreened. All electrons are taken to have one mean free path λ, which isn't calculated. Correlations that make electrons heavier are left out.", "These figures depend on the U, and this method can leave a real Mott insulator metallic.", "These are the figures of the magnetic order that is given, and can change much with that order.", "The remaining notes are on the crystal's structure and ground state.", "r²SCAN+U+rVV10 can choose the wrong magnetic order, or give one to a crystal that really has none."], "caution": "Some of these results are doubtful; see the notes after them.", "structure": {"cell": {"a": 8.162, "b": 12.342, "c": 8.791, "beta": 111.2}, "sites": [["Ag", "4a", 0, 0, 0], ["Ba", "4e", 0, 0.341, 0.25], ["Cu", "4e", 0, 0.6635, 0.25], ["Cl", "4e", 0, 0.0882, 0.25], ["Cl", "8f", 0.1009, 0.2219, 0.6029], ["Cl", "8f", 0.1688, 0.4471, 0.9531]], "relaxed_in": "r²SCAN+U+rVV10 (U = 3 eV on Cu)", "starting_structure": "a calculated one from the Alexandria database"}, "values": {"plasma_frequency_eV": 0.52, "rms_fermi_velocity_1e5_m_per_s": 1.12, "resistivity_times_mean_free_path_1e-16_ohm_m2": 222, "lowest_plasma_frequency_eV": 0.27, "highest_plasma_frequency_eV": 0.68, "resistivity_times_mean_free_path_along_best_axis_1e-16_ohm_m2": 131, "resistivity_times_mean_free_path_along_worst_axis_1e-16_ohm_m2": 584}, "ground_state": {"method": "r²SCAN+U+rVV10", "program": "dft", "energy_above_hull_meV_per_atom": 64, "magnetic_order": "antiferromagnetic", "kind_of_order_is_decided_in_this_method": false}, "notes_on_the_results": {"notes": ["The plasma frequency is 0.68 eV at 9° from [101], 0.51 at 14° from [10−1] and 0.27 along b, with a root mean square of 0.52. On their own k-mesh, these sums have 0.21 states per eV and atom at the Fermi level.", "The resistivity times λ is 131 × 10⁻¹⁶ Ω m² at 4° from [101], 240 at 9° from [10−1] and 584 along b, with a harmonic mean of 222.", "In this method it has few carriers, whose number rests on a slight overlap of the bands, so these figures are only rough.", "The remaining notes are on the crystal's structure and ground state.", "The magnetic order is undecided, since the lowest states are too close to rank with confidence.", "The crystal comes out as a metal with its U, which suits insulators: a U favours moments, and an order of charges or orbitals that would open a gap can be missed."]}, "run_times": {"this_property": ["r²SCAN+U+rVV10 single point with band energies, 9 runs (16 atoms, 216 k-points, spin-polarised): from 61 s (bands at 160 k-points) to 5.3 min (bands at 403 k-points) on 16 vCPUs, summing to 32 min.", "BoltzTraP2, band interpolation and Boltzmann transport, 4 runs (16 atoms, 6 bands): from 3 s (60 irreducible k-points) to 6 s (1,208 irreducible k-points) on 4 vCPUs, summing to 15 s.", "Together these used 8.5 vCPU-hours."]}}